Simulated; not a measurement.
{"formula": "Ni2CuSn", "space_group": "Fm-3m", "property": "phonon-limited electrical resistivity", "method": {"name": "An attempt at harmonic phonons and their coupling to the electrons by linear response in r²SCAN, without spin–orbit coupling", "program": "dft", "known_error": "In our tests, several metals that have been made had an imaginary phonon in PBEsol, and of the 48 that didn't, three had one in r²SCAN."}, "notes": ["The remaining notes are on the crystal's structure and ground state.", "A real form can lie above another if it is made at high pressure or temperature. DFT can also misrank two forms, as r²SCAN puts rutile above anatase, and hcp Co above bcc."], "values": {"resistivity_300K_microohm_cm": null}, "structure": {"cell": {"a": 5.916}, "sites": [["Ni", "8c", 0.25, 0.25, 0.25], ["Cu", "4a", 0, 0, 0], ["Sn", "4b", 0.5, 0.5, 0.5]], "relaxed_in": "r²SCAN", "starting_structure": "a measured one from the Crystallography Open Database"}, "ground_state": {"method": "r²SCAN", "program": "dft", "energy_above_hull_meV_per_atom": 39, "magnetic_order": "none"}, "notes_on_the_results": {"notes": ["No value is given. In r²SCAN it has an imaginary harmonic phonon, of 2.4i meV at q = (0.5, 0.5, 0) in the reciprocal axes of the cell that is given. The crystal may distort, or be held by its atoms' own motion, or the functional may be wrong. A mode this small can also come from too few k-points. In that phonon, Ni has 60% of the atoms' mean square displacement, Sn 23% and Cu 17%. Of the mean square motion between Ni and its nearest neighbours (Sn and Cu), 1% is along the bonds and the rest across them. There were 2 runs, in which the phonons' mesh, the k-points and the Fermi surface's mesh stood for supercells of the following widths. At 13, 38 and 100 Å, some phonons came out imaginary between the calculated wavevectors. At 17, 33 and 117 Å, a calculated phonon was imaginary, at 2.4i meV.", "The remaining notes are on the crystal's structure and ground state.", "Another structure of this formula, one from Alexandria in space group Pmmn, lies 7 meV per atom below the crystal."]}, "run_times": {"this_property": ["r²SCAN single point (4 atoms, 6×6×6 k-mesh): 4 s on 4 vCPUs (AMD EPYC 9R45).", "r²SCAN relaxation, 2 runs (4 atoms, 4 steps): 8 s (9×9×9 k-mesh) and 8 s (16×16×16 k-mesh) on 4 vCPUs.", "r²SCAN DFPT electron–phonon coupling with its ground state, Boltzmann resistivity and Eliashberg equations, stopped early after an imaginary phonon, 2 runs (4 atoms): 10 min (9×9×9 k-mesh, 3×3×3 q-mesh) and 11 min (8×8×8 k-mesh, 4×4×4 q-mesh) on 16 vCPUs (AMD EPYC).", "Together these used 5.7 vCPU-hours."]}}